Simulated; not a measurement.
{"formula": "Sb2Se3", "space_group": "Pnma", "property": "point defect", "of": {"defect": "As on Se's site", "site": ["Se", "4c", 0.1109, 0.25, 0.961]}, "method": {"name": "r²SCAN+rVV10 supercell at one k-point, searched from several starting structures in PBEsol, corrected for its size, and set against HSE06's band edges", "program": "VASP 6.6.1, with our DFT code for the band edges and the permittivity, and pydefect 0.10.1 for the correction", "known_error": "Twenty-four acceptors' levels were 0.26 eV from measured ones on average, and mostly too deep; formation energies were 0.5 eV off for Schottky and Frenkel pairs, nearly all in halides, and a like calculation of neutral oxygen vacancies was 0.8 eV off."}, "notes": ["Charges from +3 to −1 were calculated, in a supercell of 60 atoms whose images lie 11.5 Å apart. There, at one mean-value k-point, away from Γ, VASP relaxed 20 defect structures with PBEsol, and then, with r²SCAN+rVV10, the best at each charge that the defect held. A relaxation stops, often at its first step in the second functional, once it is predicted to gain under 4 meV more in the first or 8 meV in the second, and that gain is counted. One that runs out of steps may have up to 50 meV left. The size correction (after Kumagai and Oba) uses a static permittivity of 11.5 to 16.3 by axis. Of three sites it is on the one that is lowest at a charge of −1, by 0.03 and 0.47 eV in PBEsol. Its other charges were started only there, and on another site its levels may differ.", "Only the nearest neighbours are listed, so longer bonds may be left out.", "The remaining notes are on the crystal's structure and ground state.", "A crystal with this formula and space group has been made, but this one began from another, predicted structure, and needn't have the same arrangement of atoms.", "Without spin–orbit coupling, a narrow gap in r²SCAN+rVV10 of a compound of Sb, Te, Hg or Tl can be too wide as well as too narrow."], "caution": "Some of these results are doubtful; see the notes after them.", "values": {"stable_charges": null, "transition_levels": null, "formation_energy_with_fermi_level_at_valence_band_top_eV": null, "formation_energy_with_fermi_level_in_mid_gap_eV": null}, "structure": {"cell": {"a": 12.557, "b": 3.818, "c": 12.446}, "sites": [["Sb", "4c", 0.0339, 0.25, 0.2383], ["Sb", "4c", 0.2453, 0.25, 0.442], ["Se", "4c", 0.1109, 0.25, 0.961], ["Se", "4c", 0.2403, 0.25, 0.2336], ["Se", "4c", 0.485, 0.25, 0.8837]], "relaxed_in": "r²SCAN+rVV10", "starting_structure": "a calculated one from the Alexandria database"}, "ground_state": {"method": "r²SCAN+rVV10", "program": "our DFT code", "energy_above_hull_meV_per_atom": 67, "magnetic_order": "none"}, "notes_on_the_results": {"notes": ["The perfect crystal gains by a distortion that a defect or a carrier set off in another calculation, so it is probably unstable at 0 K, and these numbers are for the undistorted form.", "The band edges are HSE06's, by our DFT code, 0.9 eV apart. Aligned by the mean electrostatic potential, HSE06's valence-band top lies 0.15 eV below r²SCAN+rVV10's, and its conduction-band bottom 0.17 eV above r²SCAN+rVV10's, whose gap is 0.56 eV with the supercell's settings. These values leave out spin–orbit coupling, which narrows the ground state's gap by 0.07 eV. Unless it is said below, a deep level stays put while those edges move, so its depth changes by that edge's shift.", "The defect's levels aren't settled, since at a charge of +3 the whole cell rearranged. Started from the same rearrangement, the perfect supercell gains nothing that matters in PBEsol, so the rearrangement is the defect's own, and reaches too far for this cell.", "The study goes on without counting those runs of the defect, so none of the numbers below is settled. That leaves no calculated state at a charge of +3, though one there may be stable. It may lie far lower, so any formation energy below may be far too high, and any charge beyond those that were calculated is a guess. As the Fermi level rises through the gap, the defect's charge goes from 0 to −1. (0/−1) lies 0.33 eV above the valence-band top and 0.55 eV below the conduction-band bottom. A missing state could only deepen the acceptor level.", "At a charge of −1, it has 2 Sb at 2.67 Å, where Se had 2 Sb at 2.64 Å, and lies 0.3 Å off the site. At a charge of 0, with one unpaired electron and 58% of the atoms' spin on one Sb, it has 1 Se at 2.46 Å and 2 Sb at 2.69 Å, where Se had 2 Sb at 2.64 Å, and one Se atom has moved 1.3 Å towards the defect's site.", "Formation energy, not settled: 0.98 eV with the Fermi level in mid-gap (1.09 eV at the valence-band top and 0.54 eV at the conduction-band bottom), under the conditions of growth that favour the defect most, with chemical potentials, counted from the elements at 0 K, of −0.07 eV for As and −0.26 eV for Se, in equilibrium with solid SbSe₂ (structure by analogy), solid Sb₈Se₉ (structure by analogy) and solid Sb₂AsSe₂ from our own calculations. These energies put the crystal 17 meV per atom above its competing phases of other formulas, which is within the functional's error, so it is taken as level with them, which narrows the chemical potentials' range or fixes them.", "At a charge of 0 the defect can capture an electron from the conduction-band bottom, which frees 0.55 eV. Its luminescence isn't settled, since its levels aren't, so these numbers are only for information. The atoms then move, by 15.7 amu^½ Å in mass-weighted distance, and give 0.77 eV to phonons, which is more than that, so it gives off no light. By the forces that set off that motion, the phonons' mean energy is 8 meV, and so the Huang–Rhys factor is 99. The two states' parabolas cross 0.02 eV up, which is the classical barrier to capture without light. Any error in HSE06's gap passes into these energies.", "At a charge of +3 at least one starting structure didn't settle, or rearranged the whole cell, and is left out.", "The remaining notes are on the crystal's structure and ground state.", "The crystal lies 67 meV per atom above another structure of this formula, a measured one (COD 1537807) in space group Pnma too but with its atoms arranged differently."]}, "run_times": {"this_property": ["Our DFT code, r²SCAN single point (20 atoms, 20 k-points): 20 s on 4 vCPUs (AMD EPYC).", "Our DFT code, r²SCAN single point (20 atoms, 90 k-points): 13 s on 16 vCPUs (AMD EPYC).", "Our DFT code, r²SCAN single point with band energies (20 atoms, 40 k-points, bands at 74 k-points): 32 s on 16 vCPUs (AMD EPYC).", "Our DFT code, r²SCAN single point with band energies, 2 runs (20 atoms, bands at 4 k-points): 17 s (32 k-points) and 30 s (40 k-points) on 4 vCPUs (AMD EPYC).", "Our DFT code, HSE06 single point with band energies (20 atoms, 32 k-points, bands at 1 k-point): 3.0 min on 32 vCPUs (AMD EPYC).", "Our DFT code, r²SCAN DFPT Γ-point phonons, permittivity and Born charges with their ground state (20 atoms, 90 k-points, further k-points of its own for the field's response): 4.6 min on 16 vCPUs (Intel Xeon).", "pydefect, finite-size charge corrections, 24 runs: 2 to 3 s each on 4 vCPUs (Intel Xeon), summing to 51 s.", "Its runs, timed or not, include those on the perfect crystal, and any on an element, but not those behind its hull of competing phases."]}}